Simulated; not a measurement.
{"formula": "BaSiO3", "space_group": "R-3m", "property": "point defect", "of": {"defect": "As on Si's site", "site": ["Si", "3b", 0, 0, 0.5]}, "method": {"name": "HSE06 supercell at one k-point, with the atoms held where r²SCAN left them after a search in PBEsol, and corrected for its size", "program": "VASP 6.6.1, with our DFT code for the band gap and the permittivities, and pydefect 0.10.1 for the correction"}, "notes": ["Charges from +1 to −1 were calculated, in a supercell of 90 atoms whose images lie 10.8 Å apart. There, at one mean-value k-point, away from Γ, VASP relaxed eleven defect structures with PBEsol, and then, with r²SCAN, the best at each charge that the defect held. A relaxation stops, often at its first step in the second functional, once it is predicted to gain under 4 meV more in the first or 8 meV in the second, and that gain is counted. One that runs out of steps may have up to 50 meV left. The size correction (after Kumagai and Oba) uses a static permittivity of 17 to 27 by axis. Of two sites it is on the one that is lowest at a charge of +1, by 0.06 eV in PBEsol. Its other charges were started only there, and on another site its levels may differ.", "Only the nearest neighbours are listed, so longer bonds may be left out.", "The remaining notes are on the crystal's structure and ground state.", "A real form can lie above another if it is made at high pressure or temperature. DFT can also misrank two forms, as r²SCAN puts rutile above anatase, and hcp Co above bcc.", "The gap in r²SCAN is typically 20 to 30% too narrow, by our tests."], "caution": "Some of these results are doubtful; see the notes after them.", "structure": {"cell": {"a": 5.552, "c": 19.967}, "sites": [["Ba", "3a", 0, 0, 0], ["Ba", "6c", 0, 0, 0.2135], ["Si", "3b", 0, 0, 0.5], ["Si", "6c", 0, 0, 0.3806], ["O", "9e", 0.5, 0, 0], ["O", "18h", 0.1413, 0.8587, 0.5583]], "relaxed_in": "r²SCAN", "starting_structure": "a calculated one from the Materials Project"}, "values": {"host_band_gap_eV": 5.31, "stable_charges": null, "transition_levels": [{"charges": "+1/-1", "above_valence_band_eV": null, "below_conduction_band_eV": null}]}, "ground_state": {"method": "r²SCAN", "program": "our DFT code", "energy_above_hull_meV_per_atom": 256, "magnetic_order": "none"}, "notes_on_the_results": {"notes": ["VASP then ran HSE06 on three of the defect's structures and on the perfect cell, with the atoms held. Those are the states that were stable in r²SCAN or might become so, and the hybrid hasn't tested any other charge. The valence-band top is the perfect cell's highest level, moved by r²SCAN's step from its k-point to the true top, and the gap of 5.3 eV is HSE06's by our DFT code.", "The study in r²SCAN has these doubts. At a charge of −1, but for the move of the conduction-band bottom to HSE06's, electrons are bound hardly more deeply than in the perfect crystal, if at all, and may lie on the host. So that charge isn't counted. Whether a charge more negative than +1 is stable isn't known, since that turns on an energy that this method can't give. The hybrid ran only on its structures, so a level beside a charge of −1 isn't settled here either.", "As the Fermi level rises through the gap, the defect's charge seems to go from +1 to −1. (+1/−1) isn't settled, and came out 4.05 eV above the valence-band top and 1.26 eV below the conduction-band bottom. It takes more than one electron at once (negative U), and there the charge 0 lies 0.47 eV higher.", "Counting from the valence-band top, the study from r²SCAN's energies, in the same gap, has (+1/−1) at 4.03 eV. Not all of that study's levels are settled.", "At a charge of +1, it has 6 O at 1.82 Å, where Si had 6 O at 1.79 Å. At a charge of −1, it has 6 O at 2.07 Å and 2 Si at 2.50 Å, where Si had 6 O at 1.79 Å and 2 Si at 2.38 Å.", "HSE06 often makes so wide a gap too narrow, by a few tenths of an eV or, in the widest, by over 2 eV, so levels may lie further from one edge or both than is given, and one just inside the true gap may be missed.", "The remaining notes are on the crystal's structure and ground state.", "The crystal lies 256 meV per atom above another structure of this formula, one from the Materials Project in space group C2/c."], "on_the_method": {"known_error": "Twenty donors' levels were 0.13 eV from measured ones on average, but the eight deeper than 0.1 eV were 0.3 off and the worst 1.2."}}, "run_times": {"this_property": ["Our DFT code, r²SCAN single point (15 atoms, 4×4×4 k-mesh): 9 s on 4 vCPUs (AMD EPYC).", "Our DFT code, HSE06 single point with band energies (15 atoms, 36 k-points, bands at 1 k-point): 25 s on 16 vCPUs (AMD EPYC).", "Our DFT code, r²SCAN single point with band energies (15 atoms, 128 k-points, bands at 4 k-points): 8 s on 4 vCPUs (AMD EPYC).", "Our DFT code, r²SCAN DFPT Γ-point phonons, permittivity and Born charges with their ground state (15 atoms, 4×4×4 k-mesh, further k-points of its own for the field's response): 27 s on 16 vCPUs (AMD EPYC).", "pydefect, finite-size charge corrections, 12 runs: 2 to 3 s each on 4 vCPUs, summing to 32 s.", "Its runs, timed or not, include those on the perfect crystal, and the semilocal search for the defect's structures."]}}